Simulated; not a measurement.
{"formula": "La4RuAu", "space_group": "C2/c", "property": "Mössbauer parameters", "of": {"nucleus": "99Ru"}, "method": {"name": "r²SCAN", "program": "dft", "known_error": "These runs use the DFT code's usual PAW data, as the ground state did."}, "notes": ["The parameters are for atoms at rest. Velocities are for the γ ray of 89.4 keV. The coupling is eQVzz, for the excited level's tabulated quadrupole moment Q of +231 mb (Stone, IAEA, INDC(NDS)-0833, 2021).", "The hyperfine field rests on the calculated magnetic order, leaves out its orbital and dipolar parts, which can be as large, and isn't given as a value. In our tests on two oxides, with parallel spins, it was 0.9 and 2.9 times the measured one.", "The isomer shift is against Ru metal, from the density at the nucleus by a straight line that is fitted to the measured shifts of 11 sites. Four of those are complex ions, which we calculated in salts of our own choice. We haven't compared this nucleus's calculated couplings with measured ones.", "Spin–orbit coupling is left out, which can move the gradients at and beside Au. In our tests it moved some heavy elements' by next to nothing, and Bi's in Bi₂Se₃ by over half.", "The gradients are those of the magnetic state, whose order, uneven filling of the orbitals or slight distortion can give a site a gradient or an asymmetry that the structure's symmetry forbids."], "caution": "The crystal's structure or ground state is in some doubt; see the notes after the results.", "values": {"sites": {"Ru": {"isomer_shift_mm_per_s": 0.12, "quadrupole_coupling_mm_per_s": 0.87, "Vzz_1e21_V_per_m2": 11.3, "asymmetry": 0.5, "Vzz_axis": "along b", "contact_hyperfine_field_T": null}}}, "structure": {"cell": {"a": 8.758, "b": 12.897, "c": 6.548, "beta": 104.07}, "sites": [["La", "8f", 0.1075, 0.1646, 0.0282], ["La", "8f", 0.1959, 0.4181, 0.4277], ["Ru", "4e", 0, 0.9995, 0.25], ["Au", "4e", 0, 0.6259, 0.25]], "relaxed_in": "r²SCAN", "starting_structure": "a calculated one from the Alexandria database"}, "ground_state": {"method": "r²SCAN", "program": "dft", "energy_above_hull_meV_per_atom": 42, "magnetic_order": "ferromagnetic", "kind_of_order_is_decided_in_this_method": false}, "notes_on_the_results": {"notes": ["At Ru the calculation gives a contact hyperfine field of −1.6 T, counted as positive along the crystal's net spin moment.", "By Löwdin's projections in the DFT code, Ru's d orbitals hold 7.44 electrons, and dxy + dx²−y² − (dxz + dyz)/2 − dz² is −0.05, with z along the axis of Vzz. These counts move charge from anions to cations, so they compare only between sites with like neighbours, and to about 0.03 electron. A positive imbalance makes Vzz more positive, but uneven p orbitals, which aren't counted, often outweigh it.", "The remaining notes are on the crystal's structure and ground state.", "The magnetic order is undecided, since the lowest states are too close to rank with confidence. DFT often gives a metal weak moments that the real one lacks, so this one's may not be real."]}, "run_times": {"this_property": ["r²SCAN single point with electric field gradients (12 atoms, 576 k-points, spin-polarised): 5.2 min on 16 vCPUs (Intel Xeon).", "r²SCAN single point with electric field gradients on a coarser k-mesh as a check (12 atoms, 270 k-points, spin-polarised): 4.8 min on 16 vCPUs (Intel Xeon).", "r²SCAN single point, 2 runs (12 atoms, 270 k-points, spin-polarised): 2.3 min each on 16 vCPUs (AMD EPYC).", "Together these used 3.9 vCPU-hours."]}}